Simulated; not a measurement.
{"formula": "Ni2RhB", "space_group": "Cmcm", "property": "electric field gradients and quadrupole couplings", "method": {"name": "r²SCAN", "program": "our DFT code", "known_error": "In our tests on 74 crystals, none a known magnet or with a U, 83 quadrupole couplings lay typically 10% from the measured ones, but small ones can be far off, and in four salts with nearly degenerate d orbitals Fe's Mössbauer splittings were mostly 1.6 to 3 times too large."}, "notes": ["The gradients are for atoms at rest. Vzz is the tensor's principal value of largest size. A coupling is the size of eQVzz/h, for the isotope's tabulated quadrupole moment Q (Stone, IAEA, INDC(NDS)-0833, 2021).", "The gradient at Ni is less sure than the known error says. In our repeats of gradients over 0.3 × 10²¹ V/m² that passed our other checks, our DFT code's and VASP's sizes differed by over a quarter at 17 of 48 sites of Ni and 12 of 44 of Ir, against 4% of all others.", "The gradients are those of the magnetic state, whose order, uneven filling of the orbitals or slight distortion can give a site a gradient or an asymmetry that the structure's symmetry forbids. Where it makes a site's atoms differ, the largest is given. An NQR line leaves out the hyperfine field of that order, which would split it."], "caution": "Some of these results are doubtful; see the notes after them.", "structure": {"cell": {"a": 2.847, "b": 8.268, "c": 6.832}, "sites": [["Ni", "8f", 0, 0.1424, 0.0666], ["Rh", "4c", 0, 0.4258, 0.25], ["B", "4c", 0, 0.7297, 0.25]], "relaxed_in": "r²SCAN", "starting_structure": "a calculated one, made by putting other elements into a structure from the Materials Project or the Crystallography Open Database and relaxing it with the learned potential PET-OMat"}, "values": {"sites": {"Ni": {"Vzz_1e21_V_per_m2": -1.1, "asymmetry": 0.05, "isotope": "61Ni", "quadrupole_coupling_size_MHz": 4.3, "highest_NQR_line_MHz": 2.15}, "Rh": {"Vzz_1e21_V_per_m2": -1.2, "asymmetry": 0.27}, "B": {"Vzz_1e21_V_per_m2": -0.38, "asymmetry": 0.76, "Vzz_axis": "along a", "isotope": "11B", "quadrupole_coupling_size_MHz": 0.372, "highest_NQR_line_MHz": 0.203}}}, "ground_state": {"method": "r²SCAN", "program": "our DFT code", "energy_above_hull_meV_per_atom": 16, "magnetic_order": "ferromagnetic", "kind_of_order_is_decided_in_this_method": false}, "notes_on_the_results": {"notes": ["By Löwdin's projections, B's p orbital along the axis of Vzz holds 0.90 electrons, and the two across it 0.93 each on average. These counts move charge from anions to cations, so they compare only between sites with like neighbours, and to about 0.03 electron. In our tests an imbalance of under 0.2 electron followed the gradient poorly.", "At Ni and Rh, a coarser mesh of k-points may change the gradient by up to a quarter, or by 0.04 × 10²¹ V/m² where it is small.", "The remaining notes are on the crystal's structure and ground state.", "The magnetic order is undecided, since the lowest states are too close to rank with confidence. DFT often gives a metal weak moments that the real one lacks, so this one's may not be real."]}, "run_times": {"this_property": ["Our DFT code, r²SCAN single point with electric field gradients, 2 runs (8 atoms, spin-polarised): 67 s (2,304 k-points) and 1.9 min (4,800 k-points) on 16 vCPUs (AMD EPYC).", "Our DFT code, r²SCAN single point (8 atoms, 1,080 k-points, spin-polarised): 35 s on 16 vCPUs (AMD EPYC).", "Together these used 58 vCPU-minutes."]}}